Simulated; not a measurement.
{"formula": "ZrTaRu2Si2", "space_group": "Pm", "property": "Bader charges", "method": {"name": "r²SCAN, with Bader's analysis of the density", "program": "our DFT code", "known_error": "In our tests on over 100 crystals, our DFT code's and VASP's mean charges of an element differed by 0.01 e in the median, and by about 0.3 e at most, in perchlorates, where our DFT code's match a calculation with all the electrons."}, "notes": ["Sites are numbered by element in the order of the structure's list, and are given only where an element's atoms differ by 0.05 e or more.", "A Bader charge is not an oxidation state: in a salt it's usually smaller, and in an alloy it also counts how the atoms share the space.", "Our own script averages the atoms' charges, and gives any maximum of the density on a bond between two like atoms of a non-metal or metalloid to those atoms.", "Electrons between the atoms, as in an electride, count as an atom's unless the density has a maximum there.", "The values leave out spin–orbit coupling."], "structure": {"cell": {"a": 6.509, "b": 3.767, "c": 11.162, "beta": 90.34}, "sites": [["Zr", "1a", 0, 0, 0], ["Zr", "1a", 0.0007, 0, 0.5787], ["Zr", "1a", 0.4988, 0, 0.4988], ["Ta", "1a", 0.3637, 0, 0.7929], ["Ta", "1a", 0.5015, 0, 0.0808], ["Ta", "1a", 0.8591, 0, 0.2876], ["Ru", "1b", 0.0369, 0.5, 0.7924], ["Ru", "1b", 0.1634, 0.5, 0.1659], ["Ru", "1b", 0.1639, 0.5, 0.4107], ["Ru", "1b", 0.5323, 0.5, 0.2855], ["Ru", "1b", 0.6626, 0.5, 0.914], ["Ru", "1b", 0.6654, 0.5, 0.668], ["Si", "1a", 0.277, 0, 0.2852], ["Si", "1a", 0.7777, 0, 0.7891], ["Si", "1b", 0.2922, 0.5, 0.6278], ["Si", "1b", 0.2961, 0.5, 0.9581], ["Si", "1b", 0.7851, 0.5, 0.124], ["Si", "1b", 0.7893, 0.5, 0.4513]], "relaxed_in": "r²SCAN", "starting_structure": "a calculated one from the Materials Project"}, "values": {"mean_charges_e": {"Zr": 1.65, "Ta": 1.31, "Ru": -0.93, "Si": -0.55}, "charges_of_unlike_sites_e": {"Ru1": -0.9, "Ru2": -0.95, "Ru3": -0.93, "Ru4": -0.9, "Ru5": -0.94, "Ru6": -0.97, "Si1": 0.03, "Si2": -0.02, "Si3": -0.87, "Si4": -0.76, "Si5": -0.77, "Si6": -0.88}, "mean_basin_volumes_Å3": {"Zr": 12.7, "Ta": 14.1, "Ru": 17.6, "Si": 14.5}}, "ground_state": {"method": "r²SCAN", "program": "our DFT code", "energy_above_hull_meV_per_atom": 26, "magnetic_order": "none"}, "run_times": {"this_property": ["Our DFT code, r²SCAN single point with Bader charges (18 atoms, 336 k-points): 43 s on 16 vCPUs (AMD EPYC)."]}}